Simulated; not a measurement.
{"formula": "CsFeCrCl6", "space_group": "C2", "property": "relaxed structure and formation energy", "method": {"name": "r²SCAN+U+rVV10 (U = 2.5 eV on Fe and 1 eV on Cr)", "program": "dft", "known_error": "On oxides and halides with a U in our tests, it missed measured formation enthalpies by 0.03 eV per atom and volumes by 2% on average. Its competing phases and elements may have used any of our builds. Put on one zero, their energies agreed within 0.13 meV per atom in nine of ten, but about one magnetic run in fifty ended in another state."}, "notes": ["A learned potential took the relaxation's first steps, and DFT finished it. No distortion of lower symmetry was looked for, except any that an order of spins or orbitals brings, so the crystal may be unstable against one.", "The hull is built from a list of measured and predicted phases of these elements, in the same method. Most of those were relaxed by a learned potential and then loosely by DFT, which in a few left the potential's cell as it was.", "The energies of the metals with a U, and of O₂, F₂ and Cl₂, each have a shift that is fitted to measured formation enthalpies.", "A label such as Cl1 counts that element's sites, in the structure's order.", "The crystal's structure is within 0.1 Å of space group P312.", "The formation energy is relative to bcc Cs, Fe's fitted energy, Cr's fitted energy and Cl₂'s fitted energy.", "Our list of phases has no other structure of this formula, so none was compared.", "Its gap is called direct or indirect in the zone of the magnetic cell, which is twice as large as the crystal's primitive cell and folds its bands.", "In our tests on five chlorides and bromides, the gap in r²SCAN with a U was up to 1.5 eV too narrow.", "r²SCAN+U+rVV10 can choose the wrong magnetic order, or give one to a crystal that really has none.", "With a U, an order of the d orbitals can distort a crystal far more than it really does."], "caution": "Some of these results are doubtful; see the notes after them.", "values": {"formation_energy_eV_per_atom": -1.557, "energy_above_hull_meV_per_atom": 40, "band_gap_eV": 2.01, "gap_is_direct": true, "least_direct_gap_eV": 2.01, "density_g_per_cm3": 2.84, "volume_Å3_per_atom": 29.44, "magnetic_order": "antiferromagnetic", "kind_of_order_is_decided_in_this_method": true, "net_moment_μB_per_formula_unit": 0.0, "dimensions_of_bonding": 3, "is_polar": false, "nearest_neighbours_Å": {"Cr–Cl": 2.35, "Fe–Cl": 2.47, "Cs–Cl": 3.41}, "neighbours": {"Cs": "6 Cl at 3.41 Å", "Fe": "6 Cl (2 at 2.47, 2 at 2.48 and 2 at 2.49 Å) [FeCl₆ octahedron, angles 81 to 95°]", "Cr": "6 Cl (2 at 2.35 and 4 at 2.36 Å) [CrCl₆ octahedron, angles 85 to 95°]", "Cl1": "1 Cr at 2.36 Å, 1 Fe at 2.48 Å (Cr–Cl–Fe 97°) and 1 Cs at 3.41 Å", "Cl2": "1 Cr at 2.35 Å, 1 Fe at 2.49 Å (Cr–Cl–Fe 96°) and 1 Cs at 3.41 Å", "Cl3": "1 Cr at 2.36 Å, 1 Fe at 2.47 Å (Cr–Cl–Fe 97°) and 1 Cs at 3.41 Å"}, "shortest_distances_of_other_pairs_Å": {"Fe–Cr": 3.61}, "lowest_mixture_of_other_formulas": [{"formula": "Cs3Cr2Cl9", "space_group": "P6_3/mmc", "share_of_atoms": 0.518, "formation_energy_eV_per_atom": -1.889, "structure_is_from": "the Materials Project"}, {"formula": "FeCl2", "space_group": "C2/m", "share_of_atoms": 0.333, "formation_energy_eV_per_atom": -1.217, "structure_is_from": "the Materials Project"}, {"formula": "CrCl3", "space_group": "R-3", "share_of_atoms": 0.148, "formation_energy_eV_per_atom": -1.428, "structure_is_from": "the Materials Project"}], "energy_above_that_mixture_meV_per_atom": 40}, "structure": {"cell": {"a": 6.259, "b": 10.855, "c": 7.801, "beta": 90.07}, "sites": [["Cs", "2a", 0, 0, 0], ["Fe", "2b", 0, 0.3328, 0.5], ["Cr", "2b", 0, 0.6669, 0.5], ["Cl", "4c", 0.1352, 0.5068, 0.6744], ["Cl", "4c", 0.1699, 0.813, 0.6765], ["Cl", "4c", 0.1915, 0.178, 0.6737]], "relaxed_in": "r²SCAN+U+rVV10 (U = 2.5 eV on Fe and 1 eV on Cr)", "before_relaxation": {"source": "a calculated one from the Alexandria database", "space_group": "P312", "cell": {"a": 6.356, "c": 7.841}, "sites": [["Cs", "1a", 0, 0, 0], ["Fe", "1d", "1/3", "2/3", 0.5], ["Cr", "1f", "2/3", "1/3", 0.5], ["Cl", "6l", 0.3798, 0.0137, 0.3259]]}}, "notes_on_the_results": {"notes": ["The crystal's relaxation began in space group P312 with 9 atoms in the primitive cell, and didn't keep that symmetry.", "Through its 6 Cl, Fe shares edges with 3 Cr. Through its 6 Cl, Cr shares edges with 3 Fe. That count leaves out Cs.", "Occupations of the d shells' natural orbitals, out of 1 for each spin, with U = 1 eV on Cr and 2.5 eV on Fe: Fe, majority 1.00 × 5 and minority 0.99, 0.13, 0.10, 0.03 × 2; Cr, majority 0.98 × 3, 0.37 × 2 and minority 0.25 × 2, 0.08 × 3.", "The electrons with a U may settle in several states, and this is the lowest that a search found in this cell. The orbitals with a U have less symmetry than the starting structure, and the atoms were free to follow."]}, "run_times": {"relaxation_and_ground_state": ["The learned potential PET-OMat, first guess at the structure, which DFT may not use (9 atoms): 8 s on 4 vCPUs (AMD EPYC).", "r²SCAN+U+rVV10 single point, 17 runs: from 8 s (9 atoms, 24 k-points, spin-polarised, light settings) to 60 s (9 atoms, 45 k-points, spin-polarised) on 4 vCPUs, summing to 10 min.", "r²SCAN+U+rVV10 single point, 5 runs (18 atoms, spin-polarised): from 6 s (12 k-points, light settings) to 46 s (72 k-points) on 16 vCPUs, summing to 1.8 min.", "r²SCAN+U+rVV10 search for the lowest filling of the orbitals, 3 runs (spin-polarised, light settings): from 1.8 min (18 atoms, 9 k-points) to 9.0 min (9 atoms, 12 k-points) on 4 vCPUs (Intel Xeon), summing to 14 min.", "r²SCAN+U+rVV10 relaxation, 5 runs (9 atoms, spin-polarised): from 19 s (48 k-points, 5 steps) to 43 s (144 k-points, 2 steps) on 16 vCPUs, summing to 2.5 min.", "r²SCAN+U+rVV10 single point with band energies, 2 runs (18 atoms, 72 k-points, spin-polarised): 40 s (bands at 14 k-points) and 69 s (bands at 35 k-points) on 16 vCPUs (Intel Xeon).", "Together these used 3.2 vCPU-hours."]}}